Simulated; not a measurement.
{"formula": "LaMg3Bi3", "space_group": "R-3", "property": "point defect", "of": {"defect": "Li on Mg's site"}, "method": {"name": "r²SCAN+rVV10 supercell at one k-point, searched from several starting structures in PBEsol, corrected for its size, and set against HSE06's band edges", "program": "VASP 6.6.1, with our DFT code for the band edges and the permittivity, and pydefect 0.10.1 for the correction", "known_error": "Twenty-four acceptors' levels were 0.26 eV from measured ones on average, and mostly too deep; formation energies were 0.5 eV off for Schottky and Frenkel pairs, nearly all in halides, and a like calculation of neutral oxygen vacancies was 0.8 eV off."}, "notes": ["Charges from +1 to −1 were calculated, in a supercell of 56 atoms whose images lie 12.2 Å apart. There, at one mean-value k-point, away from Γ, VASP relaxed eight defect structures with PBEsol, and then, with r²SCAN+rVV10, the best at each charge that the defect held. A relaxation stops, often at its first step in the second functional, once it is predicted to gain under 4 meV more in the first or 8 meV in the second, and that gain is counted. One that runs out of steps may have up to 50 meV left. The size correction (after Kumagai and Oba) uses a static permittivity of 18 to 24 by axis.", "Only the nearest neighbours are listed, so longer bonds may be left out.", "The remaining notes are on the crystal's structure and ground state.", "Without spin–orbit coupling, the gap in r²SCAN+rVV10 of a compound of Pb, Bi or Po can be far wider than the real one, as it is in PbTe and Bi₂Te₃.", "With spin–orbit coupling a gap in r²SCAN+rVV10 is usually too narrow, so it needn't be nearer the real one than the gap without."], "caution": "Some of these results are doubtful; see the notes after them.", "structure": {"cell": {"a": 8.25, "c": 22.95}, "sites": [["La", "6c", 0, 0, 0.1663], ["Mg", "18f", 0.0022, 0.3343, 0.6235], ["Bi", "18f", 0.0014, 0.3319, 0.42]], "relaxed_in": "r²SCAN+rVV10", "starting_structure": "a guess, made by putting other elements into another crystal's structure, and relaxing or resizing it with learned potentials"}, "values": {"host_band_gap_eV": 1.04, "stable_charges": [0, -1], "transition_levels": [{"charges": "0/-1", "above_valence_band_eV": 0.01, "below_conduction_band_eV": 1.03, "kind": "shallow acceptor"}], "formation_energy_with_fermi_level_at_valence_band_top_eV": {"0": 0.79, "-1": 0.8}, "formation_energy_with_fermi_level_in_mid_gap_eV": 0.28, "growth_for_these_energies": {"favours_the_defect": "most", "chemical_potentials_from_elements_at_0_K_eV": {"Li": -1.0, "Mg": -0.47}, "in_equilibrium_with": ["solid LaBi from the Materials Project", "solid La₃Mg₂Bi₆ (structure by analogy)", "solid LiMgBi from the Materials Project"]}}, "ground_state": {"method": "r²SCAN+rVV10", "program": "our DFT code", "energy_above_hull_meV_per_atom": 0, "magnetic_order": "none"}, "notes_on_the_results": {"notes": ["Aligned by the mean electrostatic potential, HSE06's valence-band top lies 0.05 eV below r²SCAN+rVV10's, and its conduction-band bottom 0.05 eV above r²SCAN+rVV10's, whose gap is 0.95 eV with the supercell's settings. These values leave out spin–orbit coupling, which narrows the ground state's gap by 0.48 eV. Unless it is said below, a deep level stays put while those edges move, so its depth changes by that edge's shift.", "The level (0/−1) is shallow: no deeper state of its hole was found by a search that began in PBEsol, and a hydrogen-like model with a calculated band mass of 0.35 free-electron masses binds it by roughly 0.012 eV.", "At a charge of −1, it has 4 Bi at 2.86 to 3.04 Å and 3 Mg at 3.30 Å, where Mg had 4 Bi at 2.91 to 2.98 Å and 3 Mg at 3.38 to 3.41 Å.", "Much of the conduction-band bottom lies on La, whose 4f levels r²SCAN+rVV10 misplaces, so the defect's levels are less sure than usual.", "With the Fermi level less than 0.24 eV below the conduction-band bottom its energy is below zero, so it would form until it had pushed the Fermi level back."]}, "run_times": {"this_property": ["Our DFT code, r²SCAN single point, 2 runs (14 atoms): 7 s (25 k-points) and 18 s (98 k-points) on 4 vCPUs (AMD EPYC).", "Our DFT code, r²SCAN single point with band energies, 2 runs (14 atoms, 25 k-points): 8 s (bands at 32 k-points) and 15 s (bands at 44 k-points) on 16 vCPUs (AMD EPYC).", "Our DFT code, r²SCAN single point with band energies (14 atoms, 25 k-points, bands at 15 k-points): 11 s on 4 vCPUs (AMD EPYC).", "Our DFT code, HSE06 single point with band energies (14 atoms, 50 k-points, bands at 1 k-point): 2.5 min on 16 vCPUs (AMD EPYC).", "Our DFT code, r²SCAN single point with band energies (14 atoms, 50 k-points, bands at 4 k-points): 26 s on 4 vCPUs (Intel Xeon).", "Our DFT code, r²SCAN DFPT Γ-point phonons, permittivity and Born charges with their ground state (14 atoms, 4×4×4 k-mesh, 6×6×6 k-mesh for the density and further k-points of its own for the field's response): 3.4 min on 16 vCPUs (AMD EPYC).", "pydefect, finite-size charge corrections, 7 runs: 2 to 3 s each on 4 vCPUs (Intel Xeon), summing to 16 s.", "Its runs, timed or not, include those on the perfect crystal, and any on an element, but not those behind its hull of competing phases."]}}